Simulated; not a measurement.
{"formula": "RbIn2AcCl6", "space_group": "R3", "property": "orbital make-up of the electronic states", "method": {"name": "r²SCAN+rVV10, with Löwdin's projections of the states", "program": "our DFT code", "known_error": "In our tests on 61 crystals, our DFT code and VASP agreed within 0.05 eV on a centre and 1 point on a share nine times in ten, but another choice of orbitals often changes a share by 10 to 60% of itself, and typically moves a centre by 0.1 eV, or by 0.3 for an early metal's d and 0.7 for a metal's p."}, "notes": ["Our DFT code projects the states on free atoms' orbitals, made orthogonal by Löwdin's method, and our own script averages over energy, so counts and shares are approximate.", "A shell's centre is the mean energy of the middle 80% of its filled states, over all its element's atoms, and its marks are the means around their 10% and 90% points. Its count includes its share of the bonds, so a formally empty shell has one too.", "Energies are from the valence-band top, and states are counted down to −12 eV, or −17 for Rb 4p, In 5s, In 5p, Ac 6d and Cl 3p. A shell may have gaps between its marks, so its centre is a mean and needn't be a level. Weight in a distant band can pull a mark far out, and the centre too.", "The shares of the highest filled and the lowest empty state are means over any states that are degenerate with them. Those within 0.3 eV can differ, since a flatter band nearby can outweigh that state.", "The rest of the states lies in shells that aren't named, such as most elements' outer s, or in no orbital, as between the atoms. Most metals' empty p shells aren't projected on, so their neighbours' counts and shares take in part of that weight.", "The d shell of Ac is wide enough to take in part of the neighbours' states, so its weight in the filled states can be too high.", "The f shell of Ac is empty in the free atom, so its count is mixed in from other states, and its weight in the filled states depends much on the projection.", "These states are calculated without spin–orbit coupling, which would split In 5p and Rb 4p.", "The remaining notes are on the crystal's structure and ground state.", "The gap of a halide in r²SCAN+rVV10 is typically 25 to 35% too narrow, by our tests."], "caution": "The crystal's structure or ground state is in some doubt; see the notes after the results.", "structure": {"cell": {"a": 8.199, "c": 17.015}, "sites": [["Rb", "3a", 0, 0, 0], ["In", "3a", 0, 0, 0.2525], ["In", "3a", 0, 0, 0.7685], ["Ac", "3a", 0, 0, 0.5282], ["Cl", "9b", 0.0275, 0.4107, 0.8025], ["Cl", "9b", 0.0849, 0.6747, 0.3146]], "relaxed_in": "r²SCAN+rVV10", "starting_structure": "a calculated one from the Alexandria database"}, "values": {"filled_shells": {"Rb 4p": {"electrons_per_atom": 6.0, "centre_eV": -9.74, "lower_mark_eV": -9.8, "upper_mark_eV": -9.7}, "In 5s": {"electrons_per_atom": 1.9, "centre_eV": -1.89, "lower_mark_eV": -4.5, "upper_mark_eV": -0.1}, "In 5p": {"electrons_per_atom": 0.8, "centre_eV": null, "lower_mark_eV": null, "upper_mark_eV": -0.9}, "Ac 6d": {"electrons_per_atom": 1.5, "centre_eV": null, "lower_mark_eV": null, "upper_mark_eV": -2.2}, "Ac 5f": {"electrons_per_atom": 0.4, "centre_eV": -2.51, "lower_mark_eV": -4.0, "upper_mark_eV": -1.3}, "Cl 3p": {"electrons_per_atom": 5.5, "centre_eV": -2.49, "lower_mark_eV": -3.6, "upper_mark_eV": -1.6}}, "shares_within_0.3_eV_of_the_valence_band_top_percent": {"In 5s": 53, "Cl 3p": 36, "In 5p": 6, "Ac 6d": 2, "Ac 5f": 1, "the rest": 2}, "shares_within_0.3_eV_of_the_conduction_band_bottom_percent": {"In 5p": 57, "Ac 6d": 18, "Cl 3p": 6, "Ac 5f": 2, "In 5s": 1, "the rest": 16}, "shares_of_the_highest_filled_state_percent": {"In 5s": 51, "Cl 3p": 39, "In 5p": 7, "Ac 5f": 1, "the rest": 1}, "shares_of_the_lowest_empty_state_percent": {"In 5p": 59, "Ac 6d": 12, "Cl 3p": 6, "Ac 5f": 2, "the rest": 21}}, "ground_state": {"method": "r²SCAN+rVV10", "program": "our DFT code", "energy_above_hull_meV_per_atom": 115, "magnetic_order": "none"}, "notes_on_the_results": {"notes": ["Part of In 5p lies far down, among the s bands, which pull its lower mark down to −15.2 eV, and can pull its centre too, which comes out at −4.69 eV, so neither is given as a value.", "Part of Ac 6d lies far down, among the s bands, which pull its lower mark down to −14.7 eV, and can pull its centre too, which comes out at −5.17 eV, so neither is given as a value.", "The highest energy at which Rb 4p holds most of the states is −9.66 eV, and the next band begins 4.95 eV above that.", "The remaining notes are on the crystal's structure and ground state.", "The crystal's relaxation moved far from the starting structure."]}, "run_times": {"this_property": ["Our DFT code, r²SCAN+rVV10 single point with density of states (10 atoms, 4×4×4 k-mesh, 9×9×9 k-mesh for the density of states): 96 s on 16 vCPUs (Intel Xeon)."]}}